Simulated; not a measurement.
{"formula": "SrYCuSe3", "space_group": "Cmcm", "property": "Seebeck coefficient against doping and temperature", "of": {"carriers": "holes"}, "method": {"name": "Boltzmann equation at a constant relaxation time, on HSE06's bands with spin–orbit coupling, as our own script fitted them to its levels and r²SCAN's", "program": "The DFT code and BoltzTraP2 26.3.1", "known_error": "In our only tests with gaps over 1 eV in r²SCAN, on three oxides and TiCoSb, whose gaps reach 2.2 eV, it fell short of all 14 measured coefficients, typically by a third. Our checks add no k-points between the lines that a note describes, so a value can occasionally be off by several times what they show, above all where many bands cross near an edge, as in a supercell."}, "notes": ["Each mass is that of one parabolic band with as many holes and the same conductivity or Seebeck coefficient.", "The values without an axis are for grains of all orientations side by side.", "While one sign of carrier conducts, the coefficient depends on how the relaxation time changes with energy, and not on its length. The second set of values has scattering in proportion to the density of states, which in doped crystals missed measurements by more, nearly always falling short, and sometimes had the wrong sign.", "Doping only moves the Fermi level in the static crystal's bands, which is crude at 10²¹ per cm³. Phonon drag and polarons are left out, and whether the crystal can be so doped or so heated isn't calculated.", "The remaining notes are on the crystal's structure and ground state.", "r²SCAN puts Cu's and Ag's filled d levels too high, so such a compound's gap is typically 0.6 to 1.1 eV too narrow, and can close."], "values": {"net_doping_per_cm3": [1e+18, 1e+19, 1e+20, 1e+21], "seebeck_coefficient_microvolt_per_K": {"300 K": [448, 260, 125, 37], "600 K": [582, 386, 208, 76], "900 K": [653, 455, 265, 110]}, "seebeck_coefficient_with_scattering_by_density_of_states_microvolt_per_K": {"300 K": [363, 175, 57, 7], "600 K": [483, 288, 123, 22], "900 K": [556, 359, 176, 42]}, "seebeck_coefficient_by_axis_microvolt_per_K": {"a": {"300 K": [437, 250, 124, 44], "600 K": [582, 387, 213, 87], "900 K": [660, 463, 275, 122]}, "b": {"300 K": [478, 289, 138, 36], "600 K": [598, 401, 215, 78], "900 K": [661, 463, 271, 115]}, "c": {"300 K": [447, 259, 120, 32], "600 K": [575, 380, 201, 63], "900 K": [641, 444, 253, 92]}}, "conductivity_over_relaxation_time_1e18_per_ohm_m_s": {"300 K": [0.041, 0.39, 3.3, 25], "600 K": [0.033, 0.33, 3.1, 24], "900 K": [0.029, 0.29, 2.8, 22]}, "conductivity_over_relaxation_time_by_axis_1e18_per_ohm_m_s": {"a": {"300 K": [0.049, 0.46, 3.6, 31], "600 K": [0.038, 0.37, 3.5, 30], "900 K": [0.034, 0.34, 3.3, 28]}, "b": {"300 K": [0.019, 0.19, 1.9, 15], "600 K": [0.019, 0.19, 1.8, 14], "900 K": [0.017, 0.17, 1.7, 14]}, "c": {"300 K": [0.054, 0.52, 4.3, 30], "600 K": [0.042, 0.42, 3.9, 28], "900 K": [0.036, 0.35, 3.4, 25]}}, "undoped_seebeck_coefficient_microvolt_per_K": {"900 K": -272}, "undoped_seebeck_coefficient_with_scattering_by_density_of_states_microvolt_per_K": {"900 K": -625}, "undoped_seebeck_coefficient_by_axis_microvolt_per_K": {"a": {"900 K": -488}, "b": {"900 K": -370}, "c": {"900 K": 215}}, "undoped_conductivity_over_relaxation_time_1e18_per_ohm_m_s": {"900 K": 5.6e-05}, "undoped_conductivity_over_relaxation_time_by_axis_1e18_per_ohm_m_s": {"a": {"900 K": 8.5e-05}, "b": {"900 K": 3.7e-05}, "c": {"900 K": 4.5e-05}}, "undoped_carriers_of_each_sign_per_cm3": {"900 K": 720000000000000.0}, "fermi_level_below_the_valence_band_top_eV": {"300 K": [-0.07, 0.0, 0.09, 0.3], "600 K": [-0.21, -0.08, 0.05, 0.29], "900 K": [-0.37, -0.19, 0.0, 0.26]}, "conductivity_mass_in_electron_masses": {"300 K": [0.69, 0.72, 0.86, 1.1], "600 K": [0.85, 0.86, 0.92, 1.2], "900 K": [0.98, 0.98, 1.0, 1.3]}, "seebeck_mass_in_electron_masses": {"300 K": [0.7, 0.74, 1.0, 1.2], "600 K": [0.99, 1.0, 1.1, 1.3], "900 K": [1.1, 1.1, 1.2, 1.3]}, "highest_power_factor_over_relaxation_time_1e10_W_per_m_K2_s": {"300 K": 5.6, "600 K": 16, "900 K": 28}, "doping_at_that_power_factor_per_cm3": {"300 K": 2e+20, "600 K": 3e+20, "900 K": 6e+20}, "seebeck_coefficient_at_that_power_factor_microvolt_per_K": {"300 K": 93, "600 K": 130, "900 K": 143}, "with_a_coefficient_of_at_least_100_microvolt_per_K": {"highest_power_factor_over_relaxation_time_1e10_W_per_m_K2_s": {"300 K": 5.6}, "doping_at_that_power_factor_per_cm3": {"300 K": 2e+20}, "seebeck_coefficient_at_that_power_factor_microvolt_per_K": {"300 K": 101}}, "gap_of_these_bands_eV": 1.82}, "structure": {"cell": {"a": 4.088, "b": 13.546, "c": 10.622}, "sites": [["Sr", "4c", 0, 0.2487, 0.25], ["Y", "4a", 0, 0, 0], ["Cu", "4c", 0, 0.5284, 0.25], ["Se", "4c", 0, 0.9222, 0.25], ["Se", "8f", 0, 0.3616, 0.5677]], "relaxed_in": "r²SCAN", "starting_structure": "a calculated one, made by putting other elements into a structure from the Materials Project or the Crystallography Open Database and relaxing it with the learned potential PET-OMat"}, "ground_state": {"method": "r²SCAN", "program": "dft", "energy_above_hull_meV_per_atom": 0, "magnetic_order": "none"}, "notes_on_the_results": {"notes": ["The bands are r²SCAN's, corrected by a fit to HSE06's own levels at 36 k-points. Near the edges the fit misses a point that is left out of it by about 5 meV, on average.", "The bands have a gap of 1.82 eV, against a gap of 1.31 eV in r²SCAN with spin–orbit coupling.", "Within 0.3 eV of their top, the valence bands have maxima at Γ (one valley) and at Γ (one valley, 0.08 eV lower).", "The sums count the calculated bands' states within 1.2 eV of the band edges, with BoltzTraP2's limit on the Fermi function's argument (fd._FD_XMAX) set to 60. For the second set, our script finds the mean squared velocity at each energy in bins of 0.005 meV, on up to eight randomly shifted k-meshes.", "BoltzTraP2 interpolated the bands from 335 k-points that symmetry leaves distinct, and misses further points near the edges by about 1 meV. The crystal's lattice planes lie up to 10.6 Å apart, so each k-point near a band edge was put on a line of 12 across the zone, at right angles to those planes. As a check, the sums were repeated with lines of half as many, and with a Fourier series that is smoother from one line to the next, each time with other random shifts. That changes the given tables of Seebeck coefficients and conductivities by 3% or less, with a coefficient's size taken as at least 86 μV/K and at most 500.", "The undoped values hang on the gap, and the coefficient above all on the assumption that electrons and holes have the same relaxation time. At 900 K they hold only for a perfect crystal, since a real one's defects can outnumber so few carriers. At 300 and 600 K so few carriers cross the gap that they aren't given.", "The highest power factor is sought among the dopings of 10¹⁷ to 10²¹ per cm³ that give the coefficient the carriers' own sign, and leave the Fermi level within 0.5 eV of the gap. At 300 K its coefficient is under 100 μV/K in size, so the carriers' own conduction of heat would leave a poor thermoelectric."]}, "run_times": {"this_property": ["r²SCAN+SOC single point with band energies, 5 runs (12 atoms, 48 k-points): from 15 s (bands at 4 k-points) to 51 s (bands at 78 k-points) on 16 vCPUs (AMD EPYC), summing to 2.6 min.", "Gaussian-process model of a hybrid's correction to the bands, 3 runs: 1 s each on 4 vCPUs (Intel Xeon), summing to 3 s.", "HSE06+SOC single point with band energies, 3 runs (12 atoms, 12 k-points, light settings): from 1.9 min to 1.9 min (both of those: bands at 9 k-points) on 16 vCPUs (AMD EPYC), summing to 5.7 min.", "r²SCAN+SOC single point with band energies, 3 runs (12 atoms, 48 k-points): from 74 s (bands at 65 k-points) to 81 s (bands at 66 k-points) on 16 vCPUs (Intel Xeon), summing to 3.9 min.", "BoltzTraP2, band interpolation and Boltzmann transport, 3 runs (12 atoms, 9 bands): from 12 s (335 irreducible k-points) to 13 s (228 irreducible k-points) on 4 vCPUs (AMD EPYC), summing to 37 s.", "BoltzTraP2, band interpolation and search for valleys (12 atoms, 9 bands, 145 irreducible k-points): 4 s on 4 vCPUs (AMD EPYC).", "Together these used 3.3 vCPU-hours."]}}